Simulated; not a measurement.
{"formula": "Ba3Hg10In", "space_group": "Immm", "property": "plasma frequency and Fermi velocity", "method": {"name": "r²SCAN", "program": "The DFT code and BoltzTraP2 26.3.1", "known_error": "In our tests on 28 metals, its plasma frequencies missed the measured ones by 13% in the median and were mostly too high, most of all in the magnets Fe and FeSn, at 1.7 and 2.6 times the measured."}, "notes": ["BoltzTraP2 interpolated the bands from 4703 irreducible k-points. The sums over the Fermi surface are at 300 K, without spin–orbit coupling. The plasma frequency is Drude's, unscreened. All electrons are taken to have one mean free path λ, which isn't calculated. Correlations that make electrons heavier are left out."], "values": {"plasma_frequency_eV": 3.0, "rms_fermi_velocity_1e5_m_per_s": 4.81, "resistivity_times_mean_free_path_1e-16_ohm_m2": 28.6, "lowest_plasma_frequency_eV": 2.56, "highest_plasma_frequency_eV": 3.41, "resistivity_times_mean_free_path_along_best_axis_1e-16_ohm_m2": 24.1, "resistivity_times_mean_free_path_along_worst_axis_1e-16_ohm_m2": 37.0}, "structure": {"cell": {"a": 5.245, "b": 10.089, "c": 15.21}, "sites": [["Ba", "2a", 0, 0, 0], ["Ba", "4i", 0, 0, 0.2983], ["Hg", "4h", 0, 0.1822, 0.5], ["Hg", "8l", 0, 0.2865, 0.1422], ["Hg", "8l", 0, 0.3568, 0.3404], ["In", "2d", 0.5, 0, 0.5]], "relaxed_in": "r²SCAN", "starting_structure": "a calculated one from the Materials Project"}, "ground_state": {"method": "r²SCAN", "program": "dft", "energy_above_hull_meV_per_atom": 1, "magnetic_order": "none"}, "notes_on_the_results": {"notes": ["The plasma frequency is 3.41 eV along a, 2.98 along c and 2.56 along b, with a root mean square of 3.00. On their own k-mesh, these sums have 0.43 states per eV and atom at the Fermi level.", "The resistivity times λ is 24.1 × 10⁻¹⁶ Ω m² along a, 27.4 along c and 37.0 along b, with a harmonic mean of 28.6."]}, "run_times": {"this_property": ["r²SCAN single point with band energies, 12 runs (14 atoms, 135 k-points): from 14 s (bands at 40 k-points) to 3.8 min (bands at 2,351 k-points) on 16 vCPUs (AMD EPYC), summing to 17 min.", "BoltzTraP2, band interpolation and Boltzmann transport, 5 runs (14 atoms): from 2 s (6 bands, 40 irreducible k-points) to 14 s (7 bands, 1,642 irreducible k-points) on 4 vCPUs (Intel Xeon), summing to 26 s.", "BoltzTraP2, band interpolation and Boltzmann transport (14 atoms, 7 bands, 4,703 irreducible k-points): 66 s on 32 vCPUs (AMD EPYC).", "Together these used 5.2 vCPU-hours."]}}